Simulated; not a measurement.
{"material": "amorphous Be₀.₈Si₀.₂O₁.₂ on GaN", "family": "amorphous insulators on GaN and silicon carbide", "design": {"channel": "GaN", "host": "Be", "guest": "Si", "share": 0.2, "nitrogen": 0}, "what": "one periodic stack of amorphous Be₀.₈Si₀.₂O₁.₂ and GaN(0001), with two interfaces", "formula": "Be52Ga120H18N120O87Si13", "method": "Quenched from the melt with the learned potential PET-MAD, and partly relaxed in r²SCAN with the channel's inner planes held. The barriers use this stack's line-up, HSE06 edges for the channel, and dielectric-dependent PBE0 edges for the vibrating glass. The channel is two mirrored halves, whose backs are capped with hydrogen and face each other across a gap.", "check_against_measurements": {"summary": "Barriers for holes were compared with 18 photoemission values from three groups, mostly of simple oxides on GaN. A change of insulator within one group's values was 0.63 eV off, against 1.03 eV for predicting no change, but among the metal oxides alone it was hardly better than predicting no change. Barriers for electrons failed the same check (1.6 eV off, no better than no change), and oxynitrides, the interface's own dipole and the other properties are unchecked.", "properties": {"barrier for holes": {"bar": "missed, with an error in a change of 0.63 eV, where 0.5 was allowed and predicting no change gives 1.03", "least_change_taken_as_resolved": "0.65 eV"}}, "failed": {"barrier for electrons": "an error in a change of 1.63 eV, against a bar of 0.50 and 1.60 for predicting no change"}}, "known_limit": "Against 12 measured cases on GaN and SiC, ten of this method's conduction edges were within about 0.8 eV, as often high as low. MgO's was about 3 eV too low, and that of an oxide of Al and Ti 1.5 eV too high. So a change in the barrier for electrons between insulators was no better than predicting none.", "caveats": ["By our own rule, a cell is partly crystallised if its cations' strongest Bragg peak is over half a perfect crystal's. Glassy ones have 0.15 to 0.4 of it, and some lie between.", "The hybrid's gaps of these glasses can miss those of real films by about 2 eV either way. Silica's is 9.9 eV against a measured 8.9 (Afanas'ev and Stesmans, 2000), and MgO's barriers on GaN are 2.3 eV for holes and 0.1 for electrons, against a measured 1.2 and 2.8 (Supardan and colleagues, 2019)."], "quench_ps": 14.1, "partly_crystallised": false, "strongest_bragg_peak_of_the_cations": 0.139, "barriers_ev": {"electrons": 3.541, "holes": 1.66}, "r2scan_gap_at_one_k_point_ev": 1.711, "largest_force_left_ev_angstrom": 0.047, "structure_from_learned_potential": {"lattice_angstrom": [[9.567, 5.524, 0.0], [-9.567, 5.524, 0.0], [0.0, 0.0, 44.926]], "sites_fractional": [["Ga", 0.0034, 0.5037, 0.6243], ["Ga", 0.1673, 0.8337, 0.6229], ["Ga", 0.9978, 0.005, 0.6293], ["Ga", 0.1775, 0.3399, 0.6241], ["Ga", 0.3361, 0.6656, 0.6214], ["Ga", 0.3366, 0.1658, 0.6263], ["Ga", 0.5035, 0.5042, 0.6233], ["Ga", 0.6675, 0.8346, 0.6208], ["Ga", 0.4966, 0.9964, 0.6209], ["Ga", 0.6689, 0.3335, 0.6219], ["Ga", 0.8285, 0.6592, 0.627], ["Ga", 0.8291, 0.1658, 0.6249], ["N", 0.1687, 0.6663, 0.6095], ["N", 0.3318, 0.9999, 0.6087], ["N", 0.167, 0.1648, 0.6126], ["N", 0.3385, 0.5029, 0.6076], ["N", 0.5, 0.8327, 0.6076], ["N", 0.5003, 0.3341, 0.6107], ["N", 0.6722, 0.6695, 0.6096], ["N", 0.8373, 0.0036, 0.6103], ["N", 0.6637, 0.1632, 0.6088], ["N", 0.838, 0.5022, 0.6092], ["N", 0.9954, 0.834, 0.6138], ["N", 0.0021, 0.3338, 0.6125], ["Ga", 0.1667, 0.6665, 0.5662], ["Ga", 0.333, 0.0004, 0.566], ["Ga", 0.1663, 0.1654, 0.568], ["Ga", 0.3341, 0.5002, 0.5654], ["Ga", 0.4998, 0.8331, 0.5651], ["Ga", 0.4993, 0.3329, 0.5669], ["Ga", 0.6678, 0.6665, 0.5664], ["Ga", 0.8352, 0.0012, 0.5669], ["Ga", 0.6666, 0.1661, 0.5659], ["Ga", 0.8344, 0.5012, 0.5664], ["Ga", 0.9981, 0.8337, 0.5682], ["Ga", 0.0003, 0.3335, 0.5675], ["N", 0.0, 0.5, 0.5525], ["N", 0.1667, 0.8333, 0.5525], ["N", 0.0, 0.0, 0.5525], ["N", 0.1667, 0.3333, 0.5525], ["N", 0.3333, 0.6667, 0.5525], ["N", 0.3333, 0.1667, 0.5525], ["N", 0.5, 0.5, 0.5525], ["N", 0.6667, 0.8333, 0.5525], ["N", 0.5, 0.0, 0.5525], ["N", 0.6667, 0.3333, 0.5525], ["N", 0.8333, 0.6667, 0.5525], ["N", 0.8333, 0.1667, 0.5525], ["Ga", 0.0, 0.5, 0.5089], ["Ga", 0.1667, 0.8333, 0.5089], ["Ga", 0.0, 0.0, 0.5089], ["Ga", 0.1667, 0.3333, 0.5089], ["Ga", 0.3333, 0.6667, 0.5089], ["Ga", 0.3333, 0.1667, 0.5089], ["Ga", 0.5, 0.5, 0.5089], ["Ga", 0.6667, 0.8333, 0.5089], ["Ga", 0.5, 0.0, 0.5089], ["Ga", 0.6667, 0.3333, 0.5089], ["Ga", 0.8333, 0.6667, 0.5089], ["Ga", 0.8333, 0.1667, 0.5089], ["N", 0.1667, 0.6667, 0.4947], ["N", 0.3333, 1.0, 0.4947], ["N", 0.1667, 0.1667, 0.4947], ["N", 0.3333, 0.5, 0.4947], ["N", 0.5, 0.8333, 0.4947], ["N", 0.5, 0.3333, 0.4947], ["N", 0.6667, 0.6667, 0.4947], ["N", 0.8333, 1.0, 0.4947], ["N", 0.6667, 0.1667, 0.4947], ["N", 0.8333, 0.5, 0.4947], ["N", 0.0, 0.8333, 0.4947], ["N", 1.0, 0.3333, 0.4947], ["Ga", 0.1667, 0.6667, 0.4511], ["Ga", 0.3333, 1.0, 0.4511], ["Ga", 0.1667, 0.1667, 0.4511], ["Ga", 0.3333, 0.5, 0.4511], ["Ga", 0.5, 0.8333, 0.4511], ["Ga", 0.5, 0.3333, 0.4511], ["Ga", 0.6667, 0.6667, 0.4511], ["Ga", 0.8333, 1.0, 0.4511], ["Ga", 0.6667, 0.1667, 0.4511], ["Ga", 0.8333, 0.5, 0.4511], ["Ga", 0.0, 0.8333, 0.4511], ["Ga", 1.0, 0.3333, 0.4511], ["N", 0.0, 0.5, 0.4368], ["N", 0.1667, 0.8333, 0.4368], ["N", 0.0, 0.0, 0.4368], ["N", 0.1667, 0.3333, 0.4368], ["N", 0.3333, 0.6667, 0.4368], ["N", 0.3333, 0.1667, 0.4368], ["N", 0.5, 0.5, 0.4368], ["N", 0.6667, 0.8333, 0.4368], ["N", 0.5, 0.0, 0.4368], ["N", 0.6667, 0.3333, 0.4368], ["N", 0.8333, 0.6667, 0.4368], ["N", 0.8333, 0.1667, 0.4368], ["Ga", 0.0, 0.5, 0.3933], ["Ga", 0.1667, 0.8333, 0.3933], ["Ga", 0.0, 0.0, 0.3933], ["Ga", 0.1667, 0.3333, 0.3933], ["Ga", 0.3333, 0.6667, 0.3933], ["Ga", 0.3333, 0.1667, 0.3933], ["Ga", 0.5, 0.5, 0.3933], ["Ga", 0.6667, 0.8333, 0.3933], ["Ga", 0.5, 0.0, 0.3933], ["Ga", 0.6667, 0.3333, 0.3933], ["Ga", 0.8333, 0.6667, 0.3933], ["Ga", 0.8333, 0.1667, 0.3933], ["N", 0.1667, 0.6667, 0.379], ["N", 0.3333, 1.0, 0.379], ["N", 0.1667, 0.1667, 0.379], ["N", 0.3333, 0.5, 0.379], ["N", 0.5, 0.8333, 0.379], ["N", 0.5, 0.3333, 0.379], ["N", 0.6667, 0.6667, 0.379], ["N", 0.8333, 1.0, 0.379], ["N", 0.6667, 0.1667, 0.379], ["N", 0.8333, 0.5, 0.379], ["N", 0.0, 0.8333, 0.379], ["N", 1.0, 0.3333, 0.379], ["H", 0.3333, 1.0, 0.3563], ["H", 0.1667, 0.1667, 0.3563], ["H", 0.3333, 0.5, 0.3563], ["H", 0.5, 0.8333, 0.3563], ["H", 0.6667, 0.6667, 0.3563], ["H", 0.6667, 0.1667, 0.3563], ["H", 0.8333, 0.5, 0.3563], ["H", 0.0, 0.8333, 0.3563], ["H", 1.0, 0.3333, 0.3563], ["Ga", 0.9911, 0.4998, 0.9978], ["Ga", 0.1663, 0.834, 0.0012], ["Ga", 0.0011, 1.0, 0.0013], ["Ga", 0.1676, 0.3354, 0.999], ["Ga", 0.3282, 0.6702, 0.0004], ["Ga", 0.3346, 0.166, 0.0003], ["Ga", 0.4947, 0.4931, 0.0013], ["Ga", 0.6558, 0.8201, 0.0002], ["Ga", 0.5092, 0.0013, 0.9999], ["Ga", 0.6792, 0.3378, 0.0008], ["Ga", 0.8337, 0.6636, 0.0013], ["Ga", 0.8349, 0.1677, 0.9995], ["N", 0.1625, 0.6665, 0.015], ["N", 0.3397, 0.0012, 0.0131], ["N", 0.1688, 0.1689, 0.0148], ["N", 0.3306, 0.5026, 0.0139], ["N", 0.4984, 0.8331, 0.0152], ["N", 0.5034, 0.3294, 0.0136], ["N", 0.6639, 0.6605, 0.0145], ["N", 0.8283, 0.9926, 0.0131], ["N", 0.6691, 0.1643, 0.0147], ["N", 0.8364, 0.5053, 0.0174], ["N", 0.9994, 0.8341, 0.0146], ["N", 0.0008, 0.3352, 0.0126], ["Ga", 0.1655, 0.666, 0.0577], ["Ga", 0.3347, 0.0002, 0.0575], ["Ga", 0.1672, 0.1675, 0.058], ["Ga", 0.3325, 0.5006, 0.0576], ["Ga", 0.4997, 0.8333, 0.0581], ["Ga", 0.5012, 0.3328, 0.0576], ["Ga", 0.6668, 0.666, 0.0579], ["Ga", 0.8322, 0.9987, 0.0573], ["Ga", 0.6671, 0.1663, 0.0579], ["Ga", 0.8346, 0.5009, 0.0589], ["Ga", 0.9996, 0.8329, 0.0581], ["Ga", 0.0003, 0.3345, 0.0568], ["N", 0.0, 0.5, 0.0721], ["N", 0.1667, 0.8333, 0.0721], ["N", 0.0, 0.0, 0.0721], ["N", 0.1667, 0.3333, 0.0721], ["N", 0.3333, 0.6667, 0.0721], ["N", 0.3333, 0.1667, 0.0721], ["N", 0.5, 0.5, 0.0721], ["N", 0.6667, 0.8333, 0.0721], ["N", 0.5, 0.0, 0.0721], ["N", 0.6667, 0.3333, 0.0721], ["N", 0.8333, 0.6667, 0.0721], ["N", 0.8333, 0.1667, 0.0721], ["Ga", 0.0, 0.5, 0.1156], ["Ga", 0.1667, 0.8333, 0.1156], ["Ga", 0.0, 0.0, 0.1156], ["Ga", 0.1667, 0.3333, 0.1156], ["Ga", 0.3333, 0.6667, 0.1156], ["Ga", 0.3333, 0.1667, 0.1156], ["Ga", 0.5, 0.5, 0.1156], ["Ga", 0.6667, 0.8333, 0.1156], ["Ga", 0.5, 0.0, 0.1156], ["Ga", 0.6667, 0.3333, 0.1156], ["Ga", 0.8333, 0.6667, 0.1156], ["Ga", 0.8333, 0.1667, 0.1156], ["N", 0.1667, 0.6667, 0.1299], ["N", 0.3333, 1.0, 0.1299], ["N", 0.1667, 0.1667, 0.1299], ["N", 0.3333, 0.5, 0.1299], ["N", 0.5, 0.8333, 0.1299], ["N", 0.5, 0.3333, 0.1299], ["N", 0.6667, 0.6667, 0.1299], ["N", 0.8333, 1.0, 0.1299], ["N", 0.6667, 0.1667, 0.1299], ["N", 0.8333, 0.5, 0.1299], ["N", 0.0, 0.8333, 0.1299], ["N", 1.0, 0.3333, 0.1299], ["Ga", 0.1667, 0.6667, 0.1734], ["Ga", 0.3333, 1.0, 0.1734], ["Ga", 0.1667, 0.1667, 0.1734], ["Ga", 0.3333, 0.5, 0.1734], ["Ga", 0.5, 0.8333, 0.1734], ["Ga", 0.5, 0.3333, 0.1734], ["Ga", 0.6667, 0.6667, 0.1734], ["Ga", 0.8333, 1.0, 0.1734], ["Ga", 0.6667, 0.1667, 0.1734], ["Ga", 0.8333, 0.5, 0.1734], ["Ga", 0.0, 0.8333, 0.1734], ["Ga", 1.0, 0.3333, 0.1734], ["N", 0.0, 0.5, 0.1877], ["N", 0.1667, 0.8333, 0.1877], ["N", 0.0, 0.0, 0.1877], ["N", 0.1667, 0.3333, 0.1877], ["N", 0.3333, 0.6667, 0.1877], ["N", 0.3333, 0.1667, 0.1877], ["N", 0.5, 0.5, 0.1877], ["N", 0.6667, 0.8333, 0.1877], ["N", 0.5, 0.0, 0.1877], ["N", 0.6667, 0.3333, 0.1877], ["N", 0.8333, 0.6667, 0.1877], ["N", 0.8333, 0.1667, 0.1877], ["Ga", 0.0, 0.5, 0.2312], ["Ga", 0.1667, 0.8333, 0.2312], ["Ga", 0.0, 0.0, 0.2312], ["Ga", 0.1667, 0.3333, 0.2312], ["Ga", 0.3333, 0.6667, 0.2312], ["Ga", 0.3333, 0.1667, 0.2312], ["Ga", 0.5, 0.5, 0.2312], ["Ga", 0.6667, 0.8333, 0.2312], ["Ga", 0.5, 0.0, 0.2312], ["Ga", 0.6667, 0.3333, 0.2312], ["Ga", 0.8333, 0.6667, 0.2312], ["Ga", 0.8333, 0.1667, 0.2312], ["N", 0.1667, 0.6667, 0.2455], ["N", 0.3333, 1.0, 0.2455], ["N", 0.1667, 0.1667, 0.2455], ["N", 0.3333, 0.5, 0.2455], ["N", 0.5, 0.8333, 0.2455], ["N", 0.5, 0.3333, 0.2455], ["N", 0.6667, 0.6667, 0.2455], ["N", 0.8333, 1.0, 0.2455], ["N", 0.6667, 0.1667, 0.2455], ["N", 0.8333, 0.5, 0.2455], ["N", 0.0, 0.8333, 0.2455], ["N", 1.0, 0.3333, 0.2455], ["H", 0.3333, 1.0, 0.2682], ["H", 0.1667, 0.1667, 0.2682], ["H", 0.3333, 0.5, 0.2682], ["H", 0.5, 0.8333, 0.2682], ["H", 0.6667, 0.6667, 0.2682], ["H", 0.6667, 0.1667, 0.2682], ["H", 0.8333, 0.5, 0.2682], ["H", 0.0, 0.8333, 0.2682], ["H", 1.0, 0.3333, 0.2682], ["Si", 0.7757, 0.3396, 0.8972], ["Be", 0.1821, 0.0587, 0.876], ["O", 0.956, 0.0265, 0.6708], ["Be", 0.7942, 0.7, 0.9343], ["O", 0.7967, 0.975, 0.8275], ["Si", 0.5746, 0.9812, 0.7763], ["O", 0.9401, 0.4416, 0.888], ["O", 0.9614, 0.1964, 0.7892], ["O", 0.7697, 0.9615, 0.7105], ["Be", 0.3782, 0.7592, 0.813], ["O", 0.5549, 0.6902, 0.7464], ["Be", 0.381, 0.5243, 0.6762], ["O", 0.1791, 0.4661, 0.902], ["O", 0.475, 0.4082, 0.7636], ["Be", 0.3467, 0.2597, 0.754], ["Si", 0.2965, 0.9716, 0.8305], ["O", 0.7148, 0.5307, 0.7902], ["Be", 0.6244, 0.3934, 0.8543], ["O", 0.0347, 0.1885, 0.9139], ["Be", 0.5114, 0.5433, 0.7311], ["Be", 0.0452, 0.6237, 0.889], ["Be", 0.0137, 0.1508, 0.9467], ["O", 0.2942, 0.2086, 0.8619], ["O", 0.4853, 0.0289, 0.7569], ["O", 0.4588, 0.7397, 0.8407], ["O", 0.2736, 0.6347, 0.7422], ["Si", 0.2543, 0.6326, 0.8946], ["O", 0.5698, 0.9887, 0.958], ["O", 0.7769, 0.357, 0.9674], ["O", 0.857, 0.1306, 0.9591], ["O", 0.8854, 0.7957, 0.8367], ["Be", 0.7481, 0.4199, 0.7796], ["Si", 0.7456, 0.2823, 0.7284], ["O", 0.5215, 0.5383, 0.6634], ["O", 0.6766, 0.3477, 0.75], ["O", 0.0485, 0.0389, 0.8126], ["O", 0.1024, 0.3944, 0.7041], ["O", 0.8265, 0.2208, 0.7465], ["Be", 0.3823, 0.5732, 0.8308], ["O", 0.7024, 0.9438, 0.9171], ["Be", 0.8235, 0.4713, 0.676], ["O", 0.0379, 0.0215, 0.9596], ["O", 0.0067, 0.6354, 0.8254], ["Si", 0.5532, 0.4717, 0.7969], ["Si", 0.1712, 0.007, 0.9456], ["O", 0.1683, 0.3057, 0.9579], ["O", 0.9899, 0.1233, 0.7341], ["O", 0.2065, 0.1929, 0.7681], ["O", 0.4249, 0.7426, 0.897], ["O", 0.4556, 0.4579, 0.9608], ["Be", 0.7848, 0.8512, 0.845], ["Be", 0.8282, 0.0718, 0.738], ["O", 0.6794, 0.8005, 0.8723], ["Be", 0.167, 0.3367, 0.9201], ["O", 0.0418, 0.9185, 0.7147], ["O", 0.9811, 0.7174, 0.8805], ["O", 0.0209, 0.5707, 0.9596], ["O", 0.0854, 0.6066, 0.7723], ["Be", 0.6432, 0.5484, 0.6823], ["Be", 0.689, 0.1915, 0.6761], ["Be", 0.2117, 0.4721, 0.7309], ["Be", 0.0014, 0.4371, 0.6942], ["O", 0.7357, 0.1971, 0.9157], ["Be", 0.5458, 0.6042, 0.9468], ["O", 0.1735, 0.6311, 0.8642], ["O", 0.9964, 0.249, 0.8617], ["O", 0.6096, 0.5029, 0.7146], ["Be", 0.179, 0.1007, 0.7946], ["Be", 0.1518, 0.8773, 0.7153], ["O", 0.4219, 0.2256, 0.7276], ["O", 0.4351, 0.0878, 0.8482], ["O", 0.7862, 0.1363, 0.6651], ["Be", 0.526, 0.7019, 0.7797], ["Be", 0.573, 0.1162, 0.8611], ["Be", 0.8471, 0.5019, 0.9512], ["Be", 0.0005, 0.8754, 0.8959], ["Si", 0.4994, 0.8291, 0.675], ["Si", 0.5424, 0.8218, 0.87], ["O", 0.3582, 0.4744, 0.8572], ["Si", 0.3709, 0.3644, 0.8779], ["O", 0.5027, 0.5862, 0.8039], ["Be", 0.9758, 0.5465, 0.796], ["O", 0.1617, 0.4011, 0.7614], ["O", 0.8576, 0.4089, 0.7066], ["Be", 0.0016, 0.1422, 0.8812], ["Be", 0.6925, 0.0239, 0.8309], ["Si", 0.903, 0.6642, 0.8477], ["O", 0.2494, 0.3888, 0.6615], ["O", 0.0093, 0.5399, 0.6665], ["Be", 0.793, 0.0001, 0.6777], ["Be", 0.3295, 0.9726, 0.6749], ["O", 0.3727, 0.5176, 0.7126], ["O", 0.6415, 0.6205, 0.9209], ["Be", 0.9369, 0.0827, 0.8111], ["O", 0.7493, 0.4509, 0.9163], ["O", 0.5686, 0.7427, 0.9624], ["Be", 0.3901, 0.2053, 0.8338], ["O", 0.4683, 0.9536, 0.663], ["Be", 0.0278, 0.9477, 0.8399], ["O", 0.1652, 0.9401, 0.8511], ["Be", 0.6404, 0.4937, 0.9061], ["Be", 0.1685, 0.6644, 0.8307], ["Be", 0.086, 0.2368, 0.7646], ["Si", 0.031, 0.0522, 0.7067], ["O", 0.3124, 0.3403, 0.9121], ["O", 0.3544, 0.1257, 0.6649], ["O", 0.189, 0.8304, 0.6632], ["O", 0.3765, 0.675, 0.6628], ["Be", 0.5611, 0.3738, 0.7355], ["O", 0.5119, 0.3536, 0.8238], ["Be", 0.7478, 0.8429, 0.9052], ["Be", 0.4826, 0.8162, 0.9531], ["O", 0.5337, 0.4025, 0.8822], ["Be", 0.3266, 0.319, 0.9471], ["O", 0.874, 0.8321, 0.9163], ["O", 0.8208, 0.6322, 0.9609], ["O", 0.7873, 0.5913, 0.6665], ["O", 0.6019, 0.9892, 0.8621], ["Be", 0.1922, 0.5427, 0.7769], ["O", 0.4981, 0.818, 0.7103], ["O", 0.6512, 0.8615, 0.6613], ["O", 0.1693, 0.6916, 0.9139], ["O", 0.0119, 0.0058, 0.8724], ["O", 0.1621, 0.9892, 0.9098], ["O", 0.287, 0.8291, 0.8203], ["O", 0.1904, 0.1868, 0.6991], ["O", 0.6707, 0.2749, 0.868], ["O", 0.1708, 0.8695, 0.9597], ["Be", 0.1662, 0.6983, 0.9484], ["O", 0.6935, 0.9632, 0.7584], ["O", 0.3095, 0.1585, 0.9572], ["O", 0.6392, 0.0757, 0.8059], ["O", 0.756, 0.5314, 0.8519], ["Be", 0.1782, 0.3201, 0.6906], ["O", 0.8612, 0.3931, 0.7914], ["O", 0.3103, 0.9906, 0.7094], ["Be", 0.3188, 0.151, 0.6987], ["Be", 0.8852, 0.2727, 0.7797], ["O", 0.7118, 0.328, 0.6607], ["O", 0.4812, 0.8129, 0.7864], ["Be", 0.4141, 0.6743, 0.7279], ["Si", 0.7187, 0.0708, 0.9368], ["O", 0.3056, 0.0888, 0.8067], ["Be", 0.1054, 0.6955, 0.6814], ["Be", 0.6434, 0.8609, 0.7303], ["O", 0.6204, 0.1653, 0.7077], ["O", 0.3226, 0.7286, 0.961], ["Be", 0.0373, 0.3782, 0.879], ["Be", 0.1531, 0.6673, 0.7428], ["O", 0.2566, 0.594, 0.8106], ["Be", 0.4531, 0.0855, 0.7288], ["O", 0.1128, 0.7192, 0.7149]]}, "structure_after_r2scan": {"lattice_angstrom": [[9.567, 5.524, 0.0], [-9.567, 5.524, 0.0], [0.0, 0.0, 44.926]], "sites_fractional": [["Ga", 0.0027, 0.5036, 0.6246], ["Ga", 0.1663, 0.8335, 0.6233], ["Ga", 0.9967, 0.0048, 0.6294], ["Ga", 0.1768, 0.3396, 0.6244], ["Ga", 0.3354, 0.6653, 0.6216], ["Ga", 0.3357, 0.1652, 0.6264], ["Ga", 0.5025, 0.5037, 0.6236], ["Ga", 0.6665, 0.8343, 0.6212], ["Ga", 0.4957, 0.9961, 0.6212], ["Ga", 0.6685, 0.3332, 0.6221], ["Ga", 0.8275, 0.6586, 0.6272], ["Ga", 0.8286, 0.1656, 0.6251], ["N", 0.168, 0.6662, 0.6097], ["N", 0.3312, 0.9993, 0.6089], ["N", 0.1664, 0.1648, 0.6126], ["N", 0.3381, 0.5029, 0.6078], ["N", 0.4994, 0.8326, 0.6077], ["N", 0.4999, 0.334, 0.6108], ["N", 0.6713, 0.6694, 0.6098], ["N", 0.8362, 0.0031, 0.6104], ["N", 0.6631, 0.163, 0.6089], ["N", 0.8375, 0.5021, 0.6093], ["N", 0.9947, 0.8338, 0.6138], ["N", 0.0016, 0.3339, 0.6125], ["Ga", 0.1667, 0.6665, 0.5664], ["Ga", 0.333, 0.0004, 0.5662], ["Ga", 0.1663, 0.1654, 0.5681], ["Ga", 0.3342, 0.5003, 0.5656], ["Ga", 0.4998, 0.8332, 0.5653], ["Ga", 0.4993, 0.333, 0.5671], ["Ga", 0.6678, 0.6666, 0.5666], ["Ga", 0.835, 0.0012, 0.5671], ["Ga", 0.6665, 0.1661, 0.5661], ["Ga", 0.8344, 0.5012, 0.5665], ["Ga", 0.9979, 0.8336, 0.5684], ["Ga", 0.0003, 0.3336, 0.5677], ["N", 0.0, 0.5, 0.5525], ["N", 0.1667, 0.8333, 0.5525], ["N", 0.0, 0.0, 0.5525], ["N", 0.1667, 0.3333, 0.5525], ["N", 0.3333, 0.6667, 0.5525], ["N", 0.3333, 0.1667, 0.5525], ["N", 0.5, 0.5, 0.5525], ["N", 0.6667, 0.8333, 0.5525], ["N", 0.5, 0.0, 0.5525], ["N", 0.6667, 0.3333, 0.5525], ["N", 0.8333, 0.6667, 0.5525], ["N", 0.8333, 0.1667, 0.5525], ["Ga", 0.0, 0.5, 0.5089], ["Ga", 0.1667, 0.8333, 0.5089], ["Ga", 0.0, 0.0, 0.5089], ["Ga", 0.1667, 0.3333, 0.5089], ["Ga", 0.3333, 0.6667, 0.5089], ["Ga", 0.3333, 0.1667, 0.5089], ["Ga", 0.5, 0.5, 0.5089], ["Ga", 0.6667, 0.8333, 0.5089], ["Ga", 0.5, 0.0, 0.5089], ["Ga", 0.6667, 0.3333, 0.5089], ["Ga", 0.8333, 0.6667, 0.5089], ["Ga", 0.8333, 0.1667, 0.5089], ["N", 0.1667, 0.6667, 0.4947], ["N", 0.3333, 1.0, 0.4947], ["N", 0.1667, 0.1667, 0.4947], ["N", 0.3333, 0.5, 0.4947], ["N", 0.5, 0.8333, 0.4947], ["N", 0.5, 0.3333, 0.4947], ["N", 0.6667, 0.6667, 0.4947], ["N", 0.8333, 1.0, 0.4947], ["N", 0.6667, 0.1667, 0.4947], ["N", 0.8333, 0.5, 0.4947], ["N", 0.0, 0.8333, 0.4947], ["N", 1.0, 0.3333, 0.4947], ["Ga", 0.1667, 0.6667, 0.4511], ["Ga", 0.3333, 1.0, 0.4511], ["Ga", 0.1667, 0.1667, 0.4511], ["Ga", 0.3333, 0.5, 0.4511], ["Ga", 0.5, 0.8333, 0.4511], ["Ga", 0.5, 0.3333, 0.4511], ["Ga", 0.6667, 0.6667, 0.4511], ["Ga", 0.8333, 1.0, 0.4511], ["Ga", 0.6667, 0.1667, 0.4511], ["Ga", 0.8333, 0.5, 0.4511], ["Ga", 0.0, 0.8333, 0.4511], ["Ga", 1.0, 0.3333, 0.4511], ["N", 0.0, 0.5, 0.4368], ["N", 0.1667, 0.8333, 0.4368], ["N", 0.0, 0.0, 0.4368], ["N", 0.1667, 0.3333, 0.4368], ["N", 0.3333, 0.6667, 0.4368], ["N", 0.3333, 0.1667, 0.4368], ["N", 0.5, 0.5, 0.4368], ["N", 0.6667, 0.8333, 0.4368], ["N", 0.5, 0.0, 0.4368], ["N", 0.6667, 0.3333, 0.4368], ["N", 0.8333, 0.6667, 0.4368], ["N", 0.8333, 0.1667, 0.4368], ["Ga", 0.0, 0.5, 0.3933], ["Ga", 0.1667, 0.8333, 0.3933], ["Ga", 0.0, 0.0, 0.3933], ["Ga", 0.1667, 0.3333, 0.3933], ["Ga", 0.3333, 0.6667, 0.3933], ["Ga", 0.3333, 0.1667, 0.3933], ["Ga", 0.5, 0.5, 0.3933], ["Ga", 0.6667, 0.8333, 0.3933], ["Ga", 0.5, 0.0, 0.3933], ["Ga", 0.6667, 0.3333, 0.3933], ["Ga", 0.8333, 0.6667, 0.3933], ["Ga", 0.8333, 0.1667, 0.3933], ["N", 0.1667, 0.6667, 0.379], ["N", 0.3333, 1.0, 0.379], ["N", 0.1667, 0.1667, 0.379], ["N", 0.3333, 0.5, 0.379], ["N", 0.5, 0.8333, 0.379], ["N", 0.5, 0.3333, 0.379], ["N", 0.6667, 0.6667, 0.379], ["N", 0.8333, 1.0, 0.379], ["N", 0.6667, 0.1667, 0.379], ["N", 0.8333, 0.5, 0.379], ["N", 0.0, 0.8333, 0.379], ["N", 1.0, 0.3333, 0.379], ["H", 0.3333, 1.0, 0.3563], ["H", 0.1667, 0.1667, 0.3563], ["H", 0.3333, 0.5, 0.3563], ["H", 0.5, 0.8333, 0.3563], ["H", 0.6667, 0.6667, 0.3563], ["H", 0.6667, 0.1667, 0.3563], ["H", 0.8333, 0.5, 0.3563], ["H", 0.0, 0.8333, 0.3563], ["H", 1.0, 0.3333, 0.3563], ["Ga", 0.9919, 0.501, 0.9981], ["Ga", 0.166, 0.8348, 0.001], ["Ga", 0.0005, 0.0003, 0.0012], ["Ga", 0.1671, 0.3352, 0.999], ["Ga", 0.3277, 0.6704, 0.0004], ["Ga", 0.3341, 0.1663, 0.0002], ["Ga", 0.494, 0.4933, 0.0013], ["Ga", 0.6555, 0.8203, 1.0], ["Ga", 0.5088, 0.0018, 0.9999], ["Ga", 0.6782, 0.3378, 0.0008], ["Ga", 0.8331, 0.664, 0.0009], ["Ga", 0.8343, 0.1679, 0.9996], ["N", 0.1628, 0.6679, 0.015], ["N", 0.3395, 0.0018, 0.0131], ["N", 0.1684, 0.1688, 0.0148], ["N", 0.3299, 0.5028, 0.014], ["N", 0.4984, 0.8334, 0.0151], ["N", 0.5026, 0.3296, 0.0137], ["N", 0.6634, 0.6607, 0.0144], ["N", 0.828, 0.9929, 0.013], ["N", 0.669, 0.1647, 0.0148], ["N", 0.8363, 0.5059, 0.0173], ["N", 0.9991, 0.8345, 0.0145], ["N", 0.0003, 0.3353, 0.0127], ["Ga", 0.1655, 0.6662, 0.0577], ["Ga", 0.3348, 0.0004, 0.0574], ["Ga", 0.1671, 0.1675, 0.0579], ["Ga", 0.3322, 0.5005, 0.0575], ["Ga", 0.4996, 0.8334, 0.058], ["Ga", 0.501, 0.3327, 0.0575], ["Ga", 0.6668, 0.6661, 0.0578], ["Ga", 0.8321, 0.9987, 0.0572], ["Ga", 0.667, 0.1663, 0.0579], ["Ga", 0.8346, 0.5011, 0.0588], ["Ga", 0.9994, 0.8329, 0.0579], ["Ga", 0.0003, 0.3346, 0.0568], ["N", 0.0, 0.5, 0.0721], ["N", 0.1667, 0.8333, 0.0721], ["N", 0.0, 0.0, 0.0721], ["N", 0.1667, 0.3333, 0.0721], ["N", 0.3333, 0.6667, 0.0721], ["N", 0.3333, 0.1667, 0.0721], ["N", 0.5, 0.5, 0.0721], ["N", 0.6667, 0.8333, 0.0721], ["N", 0.5, 0.0, 0.0721], ["N", 0.6667, 0.3333, 0.0721], ["N", 0.8333, 0.6667, 0.0721], ["N", 0.8333, 0.1667, 0.0721], ["Ga", 0.0, 0.5, 0.1156], ["Ga", 0.1667, 0.8333, 0.1156], ["Ga", 0.0, 0.0, 0.1156], ["Ga", 0.1667, 0.3333, 0.1156], ["Ga", 0.3333, 0.6667, 0.1156], ["Ga", 0.3333, 0.1667, 0.1156], ["Ga", 0.5, 0.5, 0.1156], ["Ga", 0.6667, 0.8333, 0.1156], ["Ga", 0.5, 0.0, 0.1156], ["Ga", 0.6667, 0.3333, 0.1156], ["Ga", 0.8333, 0.6667, 0.1156], ["Ga", 0.8333, 0.1667, 0.1156], ["N", 0.1667, 0.6667, 0.1299], ["N", 0.3333, 1.0, 0.1299], ["N", 0.1667, 0.1667, 0.1299], ["N", 0.3333, 0.5, 0.1299], ["N", 0.5, 0.8333, 0.1299], ["N", 0.5, 0.3333, 0.1299], ["N", 0.6667, 0.6667, 0.1299], ["N", 0.8333, 1.0, 0.1299], ["N", 0.6667, 0.1667, 0.1299], ["N", 0.8333, 0.5, 0.1299], ["N", 0.0, 0.8333, 0.1299], ["N", 1.0, 0.3333, 0.1299], ["Ga", 0.1667, 0.6667, 0.1734], ["Ga", 0.3333, 1.0, 0.1734], ["Ga", 0.1667, 0.1667, 0.1734], ["Ga", 0.3333, 0.5, 0.1734], ["Ga", 0.5, 0.8333, 0.1734], ["Ga", 0.5, 0.3333, 0.1734], ["Ga", 0.6667, 0.6667, 0.1734], ["Ga", 0.8333, 1.0, 0.1734], ["Ga", 0.6667, 0.1667, 0.1734], ["Ga", 0.8333, 0.5, 0.1734], ["Ga", 0.0, 0.8333, 0.1734], ["Ga", 1.0, 0.3333, 0.1734], ["N", 0.0, 0.5, 0.1877], ["N", 0.1667, 0.8333, 0.1877], ["N", 0.0, 0.0, 0.1877], ["N", 0.1667, 0.3333, 0.1877], ["N", 0.3333, 0.6667, 0.1877], ["N", 0.3333, 0.1667, 0.1877], ["N", 0.5, 0.5, 0.1877], ["N", 0.6667, 0.8333, 0.1877], ["N", 0.5, 0.0, 0.1877], ["N", 0.6667, 0.3333, 0.1877], ["N", 0.8333, 0.6667, 0.1877], ["N", 0.8333, 0.1667, 0.1877], ["Ga", 0.0, 0.5, 0.2312], ["Ga", 0.1667, 0.8333, 0.2312], ["Ga", 0.0, 0.0, 0.2312], ["Ga", 0.1667, 0.3333, 0.2312], ["Ga", 0.3333, 0.6667, 0.2312], ["Ga", 0.3333, 0.1667, 0.2312], ["Ga", 0.5, 0.5, 0.2312], ["Ga", 0.6667, 0.8333, 0.2312], ["Ga", 0.5, 0.0, 0.2312], ["Ga", 0.6667, 0.3333, 0.2312], ["Ga", 0.8333, 0.6667, 0.2312], ["Ga", 0.8333, 0.1667, 0.2312], ["N", 0.1667, 0.6667, 0.2455], ["N", 0.3333, 1.0, 0.2455], ["N", 0.1667, 0.1667, 0.2455], ["N", 0.3333, 0.5, 0.2455], ["N", 0.5, 0.8333, 0.2455], ["N", 0.5, 0.3333, 0.2455], ["N", 0.6667, 0.6667, 0.2455], ["N", 0.8333, 1.0, 0.2455], ["N", 0.6667, 0.1667, 0.2455], ["N", 0.8333, 0.5, 0.2455], ["N", 0.0, 0.8333, 0.2455], ["N", 1.0, 0.3333, 0.2455], ["H", 0.3333, 1.0, 0.2682], ["H", 0.1667, 0.1667, 0.2682], ["H", 0.3333, 0.5, 0.2682], ["H", 0.5, 0.8333, 0.2682], ["H", 0.6667, 0.6667, 0.2682], ["H", 0.6667, 0.1667, 0.2682], ["H", 0.8333, 0.5, 0.2682], ["H", 0.0, 0.8333, 0.2682], ["H", 1.0, 0.3333, 0.2682], ["Si", 0.774, 0.3401, 0.8968], ["Be", 0.1782, 0.0576, 0.8759], ["O", 0.9542, 0.0269, 0.6708], ["Be", 0.7879, 0.6964, 0.9336], ["O", 0.7932, 0.9732, 0.827], ["Si", 0.5731, 0.982, 0.7765], ["O", 0.9387, 0.442, 0.8881], ["O", 0.9585, 0.1954, 0.789], ["O", 0.7671, 0.962, 0.7105], ["Be", 0.3752, 0.7585, 0.8131], ["O", 0.5521, 0.6908, 0.7466], ["Be", 0.3794, 0.5249, 0.6763], ["O", 0.1773, 0.4671, 0.9025], ["O", 0.4706, 0.4073, 0.7635], ["Be", 0.3426, 0.2589, 0.7538], ["Si", 0.2929, 0.9705, 0.8306], ["O", 0.7107, 0.5298, 0.7901], ["Be", 0.6215, 0.3924, 0.854], ["O", 0.033, 0.1893, 0.9137], ["Be", 0.5095, 0.5444, 0.7312], ["Be", 0.043, 0.6238, 0.889], ["Be", 0.0127, 0.1523, 0.9465], ["O", 0.29, 0.2072, 0.8619], ["O", 0.4835, 0.0294, 0.7571], ["O", 0.4556, 0.7384, 0.8409], ["O", 0.271, 0.6359, 0.7422], ["Si", 0.2527, 0.6333, 0.8947], ["O", 0.5696, 0.9894, 0.958], ["O", 0.7725, 0.3571, 0.9671], ["O", 0.8563, 0.1326, 0.9592], ["O", 0.882, 0.7942, 0.8366], ["Be", 0.7428, 0.4175, 0.7801], ["Si", 0.7426, 0.2823, 0.7287], ["O", 0.5195, 0.5375, 0.6636], ["O", 0.6722, 0.3462, 0.7503], ["O", 0.0453, 0.037, 0.8125], ["O", 0.1001, 0.3954, 0.7048], ["O", 0.8228, 0.2205, 0.7468], ["Be", 0.378, 0.5716, 0.831], ["O", 0.7038, 0.9482, 0.9168], ["Be", 0.8218, 0.4718, 0.6762], ["O", 0.0364, 0.0225, 0.9595], ["O", 0.0036, 0.6332, 0.8255], ["Si", 0.5493, 0.4708, 0.7968], ["Si", 0.1696, 0.0079, 0.9454], ["O", 0.1665, 0.3057, 0.9579], ["O", 0.9871, 0.1242, 0.7338], ["O", 0.2021, 0.1886, 0.7677], ["O", 0.4236, 0.7441, 0.8972], ["O", 0.4522, 0.4574, 0.9612], ["Be", 0.7805, 0.8491, 0.8443], ["Be", 0.826, 0.0724, 0.7381], ["O", 0.6777, 0.8016, 0.8722], ["Be", 0.1656, 0.3369, 0.9199], ["O", 0.0406, 0.9195, 0.7147], ["O", 0.978, 0.7163, 0.8805], ["O", 0.0193, 0.5717, 0.9599], ["O", 0.0783, 0.5992, 0.7724], ["Be", 0.6416, 0.5487, 0.6825], ["Be", 0.6885, 0.1926, 0.6763], ["Be", 0.2106, 0.4731, 0.7314], ["Be", 0.9987, 0.4375, 0.6947], ["O", 0.7342, 0.1992, 0.9158], ["Be", 0.5417, 0.6024, 0.9466], ["O", 0.1716, 0.6307, 0.8643], ["O", 0.9947, 0.251, 0.8616], ["O", 0.6073, 0.5032, 0.7149], ["Be", 0.1752, 0.098, 0.7944], ["Be", 0.1494, 0.8765, 0.7153], ["O", 0.4189, 0.2254, 0.7275], ["O", 0.4311, 0.0866, 0.8485], ["O", 0.7853, 0.1371, 0.6653], ["Be", 0.5248, 0.703, 0.78], ["Be", 0.5703, 0.1161, 0.8606], ["Be", 0.8437, 0.5013, 0.951], ["Be", 0.9962, 0.8745, 0.8959], ["Si", 0.4975, 0.8297, 0.6751], ["Si", 0.54, 0.822, 0.8699], ["O", 0.3546, 0.4737, 0.8575], ["Si", 0.3676, 0.3629, 0.8777], ["O", 0.5005, 0.5864, 0.804], ["Be", 0.9701, 0.5412, 0.7965], ["O", 0.1647, 0.4014, 0.7618], ["O", 0.855, 0.4097, 0.707], ["Be", 0.0004, 0.1439, 0.8808], ["Be", 0.6915, 0.0247, 0.8307], ["Si", 0.8997, 0.6628, 0.8477], ["O", 0.2458, 0.39, 0.6618], ["O", 0.0074, 0.5395, 0.6669], ["Be", 0.7913, 0.0005, 0.6779], ["Be", 0.3274, 0.9725, 0.6751], ["O", 0.3712, 0.5191, 0.7126], ["O", 0.6351, 0.6134, 0.9209], ["Be", 0.9337, 0.0801, 0.8105], ["O", 0.7466, 0.4503, 0.916], ["O", 0.568, 0.7429, 0.9621], ["Be", 0.3862, 0.2041, 0.8336], ["O", 0.466, 0.9536, 0.6632], ["Be", 0.0244, 0.9465, 0.8399], ["O", 0.1614, 0.9384, 0.8512], ["Be", 0.6351, 0.4892, 0.9058], ["Be", 0.1655, 0.663, 0.8308], ["Be", 0.0845, 0.237, 0.7648], ["Si", 0.0293, 0.0532, 0.7068], ["O", 0.3108, 0.3402, 0.9121], ["O", 0.3517, 0.1253, 0.665], ["O", 0.1866, 0.8301, 0.6637], ["O", 0.3754, 0.6756, 0.6629], ["Be", 0.5579, 0.3736, 0.7356], ["O", 0.5078, 0.3523, 0.8235], ["Be", 0.7523, 0.8525, 0.9041], ["Be", 0.4819, 0.8164, 0.9529], ["O", 0.5295, 0.3988, 0.8818], ["Be", 0.325, 0.319, 0.9471], ["O", 0.8695, 0.8304, 0.9162], ["O", 0.818, 0.632, 0.9606], ["O", 0.7864, 0.5921, 0.6669], ["O", 0.5996, 0.9893, 0.8618], ["Be", 0.1882, 0.5393, 0.7776], ["O", 0.4957, 0.8185, 0.7104], ["O", 0.6495, 0.8623, 0.6615], ["O", 0.1679, 0.6927, 0.914], ["O", 0.0078, 0.0053, 0.8724], ["O", 0.1595, 0.9894, 0.9097], ["O", 0.2841, 0.8282, 0.8206], ["O", 0.1887, 0.188, 0.6992], ["O", 0.6684, 0.2741, 0.8677], ["O", 0.17, 0.8717, 0.9599], ["Be", 0.165, 0.6967, 0.9484], ["O", 0.6912, 0.9633, 0.7585], ["O", 0.3076, 0.1592, 0.9573], ["O", 0.6399, 0.0784, 0.8057], ["O", 0.7528, 0.5305, 0.852], ["Be", 0.1752, 0.3209, 0.691], ["O", 0.8537, 0.3884, 0.7926], ["O", 0.3082, 0.9892, 0.7096], ["Be", 0.3166, 0.152, 0.6987], ["Be", 0.8768, 0.2676, 0.7806], ["O", 0.7103, 0.3288, 0.661], ["O", 0.4805, 0.8143, 0.7869], ["Be", 0.4113, 0.6751, 0.7281], ["Si", 0.7186, 0.0736, 0.9368], ["O", 0.302, 0.0874, 0.8067], ["Be", 0.1023, 0.6947, 0.6818], ["Be", 0.641, 0.8619, 0.7304], ["O", 0.6189, 0.1659, 0.7076], ["O", 0.3217, 0.7287, 0.9611], ["Be", 0.0359, 0.3797, 0.8788], ["Be", 0.1477, 0.6639, 0.7432], ["O", 0.2533, 0.5932, 0.8108], ["Be", 0.4498, 0.0846, 0.7291], ["O", 0.1084, 0.7178, 0.7153]]}, "definitions": "The barrier for holes is the channel's valence edge less the insulator's, and that for electrons is the insulator's conduction edge less the channel's. By our own rule, the glass's valence edge passes over one filled level for every 20 anions, which in oxides usually puts it 0.2 to 0.7 eV under the highest, and with nitrogen can put it further. Its conduction edge passes over up to as many empty levels that are spread over fewer than ten atoms.", "run_times": ["r²SCAN and HSE06 on the channel's crystal (4 atoms): 11 s on 16 vCPUs (Intel Xeon).", "melt, quench and vibrations of the glass with PET-MAD, 6 runs (143 atoms): 2,353 to 3,556 s each on 4 vCPUs (AMD EPYC).", "r²SCAN relaxation of the glass in the DFT code, 6 runs (143 atoms): 131 to 321 s each on 16 vCPUs (AMD EPYC, Intel Xeon).", "levels of the glass in the DFT code, once with HSE06 and twice with dielectric-dependent PBE0, 6 runs (143 atoms): 154 to 404 s each on 16 vCPUs (AMD EPYC, Intel Xeon).", "melt and quench of the insulator on the channel with PET-MAD, 10 runs (320 atoms): 1,354 to 3,474 s each on 16 vCPUs (AMD EPYC).", "r²SCAN relaxation of the stack in the DFT code, 10 runs (410 atoms): 277 to 821 s each on 16 vCPUs (AMD EPYC, Intel Xeon)."]}